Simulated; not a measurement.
{"formula": "YAuP2", "space_group": "P4/nmm", "property": "electric field gradients and quadrupole couplings", "method": {"name": "r²SCAN", "program": "dft", "known_error": "These runs use's own PAW data, which differ from the ground state's."}, "notes": ["The gradients are for atoms at rest. Vzz is the tensor's principal value of largest size. A coupling is the size of eQVzz/h, for the isotope's tabulated quadrupole moment Q (Stone, IAEA, INDC(NDS)-0833, 2021). A site's number counts its element's sites in the structure's order.", "Spin–orbit coupling is left out, which can move the gradients at and beside Au. In our tests it moved some heavy elements' by next to nothing, and Bi's in Bi₂Se₃ by over half."], "caution": "Some of these results are doubtful; see the notes after them.", "structure": {"origin_choice": 2, "cell": {"a": 3.859, "c": 10.119}, "sites": [["Y", "2c", 0.25, 0.25, 0.2772], ["Au", "2a", 0.75, 0.25, 0], ["P", "2b", 0.75, 0.25, 0.5], ["P", "2c", 0.25, 0.25, 0.8134]], "relaxed_in": "r²SCAN", "starting_structure": "a guess, made by putting other elements into another crystal's structure, and relaxing or resizing it with learned potentials"}, "values": {"sites": {"Y": {"Vzz_1e21_V_per_m2": 2.68, "asymmetry": 0.0}, "Au": {"Vzz_1e21_V_per_m2": 7.84, "asymmetry": 0.0, "Vzz_axis": "along c", "isotope": "197Au", "quadrupole_coupling_size_MHz": 104, "highest_NQR_line_MHz": 51.8}, "P1": {"Vzz_1e21_V_per_m2": -14.1, "asymmetry": 0.0}, "P2": {"Vzz_1e21_V_per_m2": 7.64, "asymmetry": 0.0}}}, "ground_state": {"method": "r²SCAN", "program": "dft", "energy_above_hull_meV_per_atom": 242, "magnetic_order": "none"}, "notes_on_the_results": {"notes": ["By Löwdin's projections in the DFT code, Au's d orbitals hold 9.68 electrons, and dxy + dx²−y² − (dxz + dyz)/2 − dz² is +0.03, with z along the axis of Vzz. These counts move charge from anions to cations, so they compare only between sites with like neighbours, and to about 0.03 electron. A positive imbalance makes Vzz more positive, but uneven p orbitals, which aren't counted, often outweigh it.", "The gradient at Au is less sure than the known error says. Those of linear gold(I) were 11 to 38% too small, and those of square-planar gold(III) up to 1.9 mm/s off, most of all where the measured one is near zero.", "At Y, P1 and P2, a coarser mesh of k-points may change the gradient by up to a quarter, or by 0.04 × 10²¹ V/m² where it is small."]}, "run_times": {"this_property": ["r²SCAN single point with electric field gradients (8 atoms, 2,700 k-points): 26 s on 4 vCPUs (Intel Xeon).", "r²SCAN single point with electric field gradients on a coarser k-mesh as a check (8 atoms, 1,296 k-points): 43 s on 4 vCPUs (Intel Xeon).", "r²SCAN single point (8 atoms, 588 k-points): 27 s on 4 vCPUs (Intel Xeon).", "Together these used 6.4 vCPU-minutes."]}}